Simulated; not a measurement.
{"formula": "Bi2O(PO4)", "space_group": "C2/c", "property": "orbital make-up of the electronic states", "method": {"name": "r²SCAN, with Löwdin's projections of the states", "program": "our DFT code", "known_error": "In our tests on 61 crystals, our DFT code and VASP agreed within 0.05 eV on a centre and 1 point on a share nine times in ten, but another choice of orbitals often changes a share by 10 to 60% of itself, and typically moves a centre by 0.1 eV, or by 0.3 for an early metal's d and 0.7 for a metal's p."}, "notes": ["Our DFT code projects the states on free atoms' orbitals, made orthogonal by Löwdin's method, and our own script averages over energy, so counts and shares are approximate.", "A shell's centre is the mean energy of the middle 80% of its filled states, over all its element's atoms, and its marks are the means around their 10% and 90% points. Its count includes its share of the bonds, so a formally empty shell has one too.", "What a shell has below the lowest energy that is counted, as in the 2s bands of N, O and F, is left out, so its count can be short.", "Energies are from the valence-band top, and states are counted down to −12 eV, or −17 for Bi 6s. A shell may have gaps between its marks, so its centre is a mean and needn't be a level. Weight in a distant band can pull a mark far out, and the centre too.", "The shares of the highest filled and the lowest empty state are means over any states that are degenerate with them. Those within 0.3 eV can differ, since a flatter band nearby can outweigh that state.", "The rest of the states lies in shells that aren't named, such as most elements' outer s, or in no orbital, as between the atoms.", "These states are calculated without spin–orbit coupling, which would split Bi 6p.", "The remaining notes are on the crystal's structure and ground state.", "The gap in r²SCAN is typically 20 to 30% too narrow, by our tests.", "With spin–orbit coupling a gap in r²SCAN is usually too narrow, so it needn't be nearer the real one than the gap without."], "values": {"filled_shells": {"Bi 6s": {"electrons_per_atom": 1.8, "centre_eV": -9.5, "lower_mark_eV": -11.7, "upper_mark_eV": -2.7}, "Bi 6p": {"electrons_per_atom": 1.6, "centre_eV": -3.96, "lower_mark_eV": -7.8, "upper_mark_eV": -0.3}, "P 3p": {"electrons_per_atom": 1.0, "centre_eV": -6.56, "lower_mark_eV": -7.9, "upper_mark_eV": -4.3}, "O 2p": {"electrons_per_atom": 5.0, "centre_eV": -4.26, "lower_mark_eV": -8.0, "upper_mark_eV": -2.2}}, "shares_within_0.3_eV_of_the_valence_band_top_percent": {"Bi 6p": 73, "O 2p": 20, "Bi 6s": 5, "the rest": 2}, "shares_within_0.3_eV_of_the_conduction_band_bottom_percent": {"Bi 6p": 75, "O 2p": 10, "Bi 6s": 3, "P 3p": 1, "the rest": 11}, "shares_of_the_highest_filled_state_percent": {"Bi 6p": 73, "O 2p": 20, "Bi 6s": 5, "the rest": 2}, "shares_of_the_lowest_empty_state_percent": {"Bi 6p": 72, "O 2p": 12, "Bi 6s": 4, "P 3p": 2, "the rest": 11}}, "structure": {"cell": {"a": 12.427, "b": 7.152, "c": 13.335, "beta": 115.28}, "sites": [["Bi", "8f", 0.0637, 0.1996, 0.4799], ["Bi", "8f", 0.1363, 0.2012, 0.8351], ["P", "8f", 0.1688, 0.3095, 0.2866], ["O", "8f", 0.0602, 0.0946, 0.9569], ["O", "8f", 0.1019, 0.3069, 0.16], ["O", "8f", 0.1414, 0.1323, 0.3393], ["O", "8f", 0.1372, 0.4731, 0.3429], ["O", "8f", 0.1959, 0.1851, 0.685]], "relaxed_in": "r²SCAN", "starting_structure": "a calculated one from the Alexandria database"}, "ground_state": {"method": "r²SCAN", "program": "our DFT code", "energy_above_hull_meV_per_atom": 74, "magnetic_order": "none"}, "run_times": {"this_property": ["Our DFT code, r²SCAN single point with density of states (32 atoms, 5×5×5 k-mesh, 10×10×10 k-mesh for the density of states): 2.9 min on 16 vCPUs (AMD EPYC)."]}}